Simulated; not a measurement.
{"formula": "AlTaO4", "space_group": "Pnc2", "property": "Seebeck coefficient against doping and temperature", "of": {"carriers": "electrons"}, "method": {"name": "Boltzmann equation at a constant relaxation time, on r²SCAN's bands with spin–orbit coupling", "program": "The DFT code and BoltzTraP2 26.3.1", "known_error": "In our only tests with gaps over 1 eV in r²SCAN, on three oxides and TiCoSb, whose gaps reach 2.2 eV, it fell short of all 14 measured coefficients, typically by a third."}, "notes": ["BoltzTraP2 interpolated the bands from 224 k-points that symmetry leaves distinct, and misses further points near the edges by about 1 meV.", "Each mass is that of one parabolic band with as many electrons and the same conductivity or Seebeck coefficient.", "The values without an axis are for grains of all orientations side by side.", "While one sign of carrier conducts, the coefficient depends on how the relaxation time changes with energy, and not on its length. The second set of values has scattering in proportion to the density of states, which in doped crystals missed measurements by more, nearly always falling short, and sometimes had the wrong sign.", "Doping only moves the Fermi level in the static crystal's bands, which is crude at 10²¹ per cm³. Phonon drag and polarons are left out, and whether the crystal can be so doped or so heated isn't calculated.", "The remaining notes are on the crystal's structure and ground state.", "In a wide-gap oxide of Ti, V, Nb, Ta, Mo or W, the gap in r²SCAN is typically 0 to 15% below the measured edge of absorption, by our tests."], "caution": "Some of these results are doubtful; see the notes after them.", "values": {"net_doping_per_cm3": [1e+18, 1e+19, 1e+20, 1e+21], "seebeck_coefficient_microvolt_per_K": {"300 K": [-775, -577, -379, -183], "600 K": [-834, -636, -438, -240], "900 K": [-865, -667, -468, -270]}, "seebeck_coefficient_with_scattering_by_density_of_states_microvolt_per_K": {"300 K": [-705, -507, -313, -144], "600 K": [-802, -603, -405, -212], "900 K": [-850, -652, -453, -257]}, "seebeck_coefficient_by_axis_microvolt_per_K": {"a": {"300 K": [-770, -571, -373, -177], "600 K": [-821, -623, -424, -226], "900 K": [-849, -651, -452, -253]}, "b": {"300 K": [-784, -586, -388, -190], "600 K": [-842, -644, -445, -247], "900 K": [-872, -674, -475, -277]}, "c": {"300 K": [-774, -576, -378, -184], "600 K": [-843, -644, -446, -249], "900 K": [-876, -678, -480, -282]}}, "conductivity_over_relaxation_time_1e18_per_ohm_m_s": {"300 K": [0.0051, 0.051, 0.51, 4.7], "600 K": [0.0035, 0.035, 0.35, 3.3], "900 K": [0.0026, 0.026, 0.26, 2.5]}, "conductivity_over_relaxation_time_by_axis_1e18_per_ohm_m_s": {"a": {"300 K": [0.0062, 0.062, 0.61, 5.6], "600 K": [0.0039, 0.039, 0.39, 3.6], "900 K": [0.0028, 0.028, 0.28, 2.6]}, "b": {"300 K": [0.0046, 0.046, 0.46, 4.3], "600 K": [0.0034, 0.034, 0.33, 3.2], "900 K": [0.0026, 0.026, 0.26, 2.5]}, "c": {"300 K": [0.0045, 0.045, 0.45, 4.1], "600 K": [0.0032, 0.032, 0.32, 3.0], "900 K": [0.0025, 0.025, 0.25, 2.4]}}, "fermi_level_above_the_conduction_band_bottom_eV": {"300 K": [-0.17, -0.11, -0.05, 0.02], "600 K": [-0.4, -0.28, -0.16, -0.04], "900 K": [-0.65, -0.47, -0.29, -0.11]}, "conductivity_mass_in_electron_masses": {"300 K": [5.5, 5.5, 5.6, 6.0], "600 K": [8.1, 8.1, 8.1, 8.6], "900 K": [11, 11, 11, 11]}, "seebeck_mass_in_electron_masses": {"300 K": [8.9, 8.9, 8.8, 8.3], "600 K": [7.0, 7.0, 7.0, 6.7], "900 K": [5.9, 5.9, 5.9, 5.7]}, "highest_power_factor_over_relaxation_time_1e10_W_per_m_K2_s": {"300 K": 16, "600 K": 19, "900 K": 18}, "doping_at_that_power_factor_per_cm3": {"300 K": 1e+21, "600 K": 1e+21, "900 K": 1e+21}, "seebeck_coefficient_at_that_power_factor_microvolt_per_K": {"300 K": -183, "600 K": -240, "900 K": -270}, "gap_of_these_bands_eV": 4.05}, "structure": {"cell": {"a": 4.836, "b": 4.583, "c": 5.467}, "sites": [["Al", "2a", 0, 0, 0], ["Ta", "2b", 0.5, 0, 0.3481], ["O", "4c", 0.1715, 0.2343, 0.271], ["O", "4c", 0.3202, 0.7166, 0.5442]], "relaxed_in": "r²SCAN", "starting_structure": "a calculated one from the Alexandria database"}, "ground_state": {"method": "r²SCAN", "program": "dft", "energy_above_hull_meV_per_atom": 40, "magnetic_order": "none"}, "notes_on_the_results": {"notes": ["The electrons are so heavy that they may hop rather than move in bands, which the calculation assumes.", "The bands have a gap of 4.05 eV, against a gap of 4.15 eV without spin–orbit coupling.", "Within 0.3 eV of their bottom, the conduction bands have minima at a point near k = (0.5, 0.19, 0) (2 valleys, in one spin–orbit branch), at a point near k = (0.32, 0.1, 0.5) (2 valleys, in one spin–orbit branch, 0.02 eV higher), at a point near k = (0.32, 0, 0.5) (2 valleys, in one spin–orbit branch, 0.03 eV higher), at the zone-boundary point k = (0.5, 0, 0) (one valley, in one spin–orbit branch, 0.04 eV higher) and further off at other points. Here k is in the reciprocal axes of the conventional cell. Valleys with a barrier of under 15 meV between them count as one. Where the coupling parts the spins, a valley that is named for a point may lie beside it.", "The highest power factor is sought among the dopings of 10¹⁷ to 10²¹ per cm³ that give the coefficient the carriers' own sign, and leave the Fermi level within 0.5 eV of the gap. At 300, 600 and 900 K it is still rising at one of those limits.", "The remaining notes are on the crystal's structure and ground state.", "The crystal lies 40 meV per atom above another structure of this formula, a measured one (COD 9004254) in space group Pbcn."]}, "run_times": {"this_property": ["r²SCAN+SOC single point with band energies, 3 runs (12 atoms, 96 k-points): from 9 s (bands at 4 k-points) to 20 s (bands at 197 k-points) on 16 vCPUs (Intel Xeon), summing to 48 s.", "BoltzTraP2, band interpolation and Boltzmann transport (12 atoms, 22 bands, 224 irreducible k-points): 10 s on 4 vCPUs (Intel Xeon).", "BoltzTraP2, band interpolation and search for valleys (12 atoms, 22 bands, 224 irreducible k-points): 4 s on 4 vCPUs (Intel Xeon).", "Together these used 14 vCPU-minutes."]}}